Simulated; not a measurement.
{"formula": "In4AsP3", "space_group": "P-43m", "property": "a dopant's or impurity's charge states, levels and formation energy", "of": {"defect": "Ge on P's site"}, "series": ["Guests on P's site in In4AsP3 (P-43m)", "Ge on P's site in different crystals"], "results": {"r²SCAN+rVV10": {"method": {"name": "r²SCAN+rVV10 supercell at one k-point, searched from several starting structures in PBEsol, corrected for its size, and set against HSE06's band edges", "program": "VASP 6.6.1 for the supercells and the alignment of the band edges, and our DFT code for the host's permittivities, gap in HSE06 and competing phases, with our own scripts for the search, the relaxations and the size correction", "known_error": "As it's run here, 23 levels of single acceptors were 0.20 eV from measured ones on average, or 48% of their mean depth, and mostly too deep. It gave no value for 1 more, which may be the harder ones. The tests of the method as it's run here weren't blind: the calculation, and our rules for which values count, were refined after results on those cases had been seen, though nothing was fitted to them. With earlier builds and no larger supercell, a blind test missed our pass mark on 15 acceptors, whose depths were 0.20 eV from measured ones on average (75% of the mean depth), and mostly too large. Formation energies were checked only for 8 interstitial 3d metals in Si, and were 0.43 eV (16%) from measured ones on average, and mostly too low.", "formation_energies": "They are VASP's, all raised by 0.01 eV, which is our DFT code's difference from it on single points at a charge of −1, each with its own elements. That is because VASP's PAW files here are lighter."}, "values": {"host_band_gap_in_HSE06_eV": 1.15, "stable_charges": [0, -1], "transition_levels": [{"charges": "0/-1", "above_valence_band_eV": 0.21, "below_conduction_band_eV": 0.93}], "formation_energy_with_fermi_level_at_valence_band_top_eV": {"+2": 1.86, "0": 1.13, "-1": 1.34}, "formation_energy_with_fermi_level_in_mid_gap_eV": 0.77, "growth_for_these_energies": {"favours_the_defect": "most", "chemical_potentials_from_elements_at_0_K_eV": {"Ge": 0.0, "P": -0.7}, "in_equilibrium_with": ["elemental Ge", "elemental In", "solid InP from the Materials Project"]}, "unpaired_electrons": {"0": 1, "-1": 0}}, "bader_charges": {"method": "Bader's partition of r²SCAN+rVV10's density in our DFT code, on VASP's structures and spins, in units of e. They are usually much smaller than formal charges.", "by_the_cell's_charge": {"0": {"guest": -0.5, "atom_that_it_replaces": -0.96, "nearest_neighbours": [{"element": "In", "count": 4, "mean_charge": 0.79, "in_the_perfect_crystal": 0.93}]}, "−1": {"guest": -0.59, "atom_that_it_replaces": -0.96, "nearest_neighbours": [{"element": "In", "count": 4, "mean_charge": 0.77, "in_the_perfect_crystal": 0.93}]}}}, "second_code": {"method": "Our DFT code repeated the stable states in r²SCAN+rVV10 as single points on VASP's structures and spins, with its own PAW files and its own energies of the elements. It then searched each for a lower electronic state, with the spin free and the atoms held. The structures, the band edges, any change in a larger supercell and any hydrogen-like estimate are taken from the first calculation, so those aren't checked.", "levels_above_valence_band": {"(0/−1)": {"VASP_eV": 0.21, "dft_eV": 0.2, "difference_as_percent_of_the_gap": -0.8}}, "formation_energy_from_the_elements_in_mid_gap": {"VASP_eV": 1.47, "dft_eV": 1.48, "difference_as_percent": 0.3}, "search_by_charge": {"0": "It found no state more than 0.05 eV lower.", "−1": "It found no state more than 0.05 eV lower."}}, "g0w0": {"method": "Our DFT code ran G₀W₀ from r²SCAN, without spin–orbit coupling, on the host's own cell, with a k-mesh of 3×3×3, and on the defect's closed shells, with the supercell's 48 sites and one k-point. A closed shell's quasiparticle gives the level with the atoms held, and our own code corrects that for the cell's size, taking its charge as a point. VASP's energy of the relaxation that follows is added where an electron leaves, and subtracted where one arrives. A level that takes several electrons at once is the mean of its steps. These levels weren't converged in the cell's size or checked against measurements, and a d or f level can depend strongly on the functional from which G₀W₀ starts.", "host's_gap_eV": 1.13, "levels": {"(0/−1)": {"r²SCAN+rVV10's_level_as_percent_of_HSE06's_gap": 18, "G₀W₀'s_level_above_its_valence_band_eV": 0.18, "as_percent_of_its_gap": 16, "steps": [{"from_charge": -1, "to_charge": 0, "G₀W₀'s_level_with_the_atoms_held_eV": 0.01, "r²SCAN+rVV10's_relaxation_energy_eV": 0.17}]}}}}, "HSE06": {"method": {"name": "HSE06 supercell at one k-point, with the atoms relaxed from where r²SCAN+rVV10 left them after a search in PBEsol, and corrected for its size", "program": "Our DFT code, after the semilocal runs in VASP 6.6.1, with our own scripts for the search, the relaxations and the size correction", "known_error": "As it's run here, 22 levels of single acceptors were 0.12 eV from measured ones on average, or 29% of their mean depth. It gave no value for 2 more, which may be the harder ones. The tests of the method as it's run here weren't blind: the calculation, and our rules for which values count, were refined after results on those cases had been seen, though nothing was fitted to them."}, "values": {"host_band_gap_eV": 1.15, "stable_charges": [0, -1], "transition_levels": [{"charges": "0/-1", "above_valence_band_eV": 0.17, "below_conduction_band_eV": 0.98}], "capture_of_a_carrier": {"charge_before": 0, "captures": "electron", "zero_phonon_line_eV": 0.98, "relaxation_energy_eV": 0.25, "mean_phonon_energy_meV": 22, "huang_rhys_factor": 11.5, "classical_barrier_to_nonradiative_capture_eV": 0.53, "emission_peak_if_radiative_eV": 0.73, "emission_width_at_300_K_eV": 0.28}}}, "DD-RSH-CAM": {"method": {"name": "DD-RSH-CAM supercell at one k-point, with the atoms relaxed from where r²SCAN+rVV10 left them after a search in PBEsol, and corrected for its size", "program": "Our DFT code, after the semilocal runs in VASP 6.6.1, with our own scripts for the search, the relaxations and the size correction", "known_error": "As it's run here, 20 levels of single acceptors were 0.53 eV from measured ones on average, or 122% of their mean depth, and mostly too deep. We count that as a miss. It gave no value for 4 more, which may be the harder ones. The tests of the method as it's run here weren't blind: the calculation, and our rules for which values count, were refined after results on those cases had been seen, though nothing was fitted to them."}, "values": {"host_band_gap_eV": 1.18, "stable_charges": [0, -1], "transition_levels": [{"charges": "0/-1", "above_valence_band_eV": 0.23, "below_conduction_band_eV": 0.94}], "capture_of_a_carrier": {"charge_before": 0, "captures": "electron", "zero_phonon_line_eV": 0.94, "relaxation_energy_eV": 0.24, "mean_phonon_energy_meV": 22, "huang_rhys_factor": 11.3, "classical_barrier_to_nonradiative_capture_eV": 0.5, "emission_peak_if_radiative_eV": 0.7, "emission_width_at_300_K_eV": 0.27}}}}, "formation_energy_from_the_elements_in_mid_gap": {"about": "The guest comes from its element at 0 K, and any atom that it replaces returns to its own, so no compound limits their chemical potentials. The Fermi level is in the middle of HSE06's gap, and each method has its own lowest charge there. The elements have r²SCAN's structures and magnetic orders in each method, but for weak moments and moves worth under 0.05 eV, and any change that r²SCAN found in a larger supercell is added in each. Unless it's noted otherwise, the r²SCAN and rev-vdW-DF2 values are VASP's, shifted by our DFT code's difference from it on single points in r²SCAN. The HSE06 value comes from the same code and supercells as its levels, with no dispersion forces. The rev-vdW-DF2 value comes from single points in VASP on r²SCAN's structures and spins, at each charge within 0.5 eV of the lowest in r²SCAN. HSE06's and rev-vdW-DF2's formation energies haven't been checked against measurements.", "r²SCAN+rVV10": {"program": "VASP, shifted towards our DFT code", "charge": -1, "energy_eV": 1.48}, "HSE06": {"program": "our DFT code", "charge": -1, "energy_eV": 1.55, "by_charge_with_fermi_level_at_valence_band_top_eV": {"0": 1.96, "−1": 2.12}}, "rev-vdW-DF2": {"program": "VASP, shifted towards our DFT code", "charge": -1, "energy_eV": 1.3}, "agreement": {"on_the_sign": "they agree", "spread_eV": 0.25, "spread_as_percent_of_the_mean_size": 17}}, "explaining_quantities": {"about": "These are for the first supercell, and the charges that came out stable, except those whose energy is only an estimate. Each functional relaxes from the last one's structure, and stops once it's predicted to gain under 8 meV more (16 in r²SCAN, after its first step), so distances may be a few hundredths of an Å off its own minimum, or still the last one's. One k-point can split bonds that should be equal, by as much as 6% for a soft centre in a narrow gap, and so a splitting of that size doesn't show a real distortion. A guest's move off its site may be false too. Orbitals are Kohn–Sham ones at the supercell's one k-point, which misses the band edges, and count from that functional's own valence-band top with no correction for the cell's charge, so they aren't transition levels. The nearest atoms needn't all be bonded.", "host_band_edges_on_r²SCAN+rVV10's_structure_with_the_mean_potentials_aligned": {"r²SCAN+rVV10": {"valence_band_top_eV": 0.0, "conduction_band_bottom_eV": 0.81}, "HSE06": {"valence_band_top_eV": -0.21, "conduction_band_bottom_eV": 0.93}}, "host_static_permittivity_in_r²SCAN_principal_values": [13.2, 13.2, 13.2], "r²SCAN+rVV10": {"moments_and_shares": "within VASP's atomic spheres", "nearest_atoms_of_the_replaced_atom_Å": {"In": [2.56, 2.56, 2.56, 2.56]}, "by_charge": {"0": {"no_atom_moved_in_this_functional": true, "nearest_atoms_Å": {"In": [2.57, 2.58, 2.62, 2.66]}, "guest_off_its_site_Å": 0.07, "largest_move_of_a_host_atom_Å": 0.12, "the_cell's_moment_μB": 1, "moment_on_the_guest_μB": 0.18, "highest_filled_orbital": {"eV": -0.29, "percent_on_the_guest": 20}, "lowest_empty_orbital": {"eV": 0.02, "percent_on_the_guest": 25}}, "-1": {"no_atom_moved_in_this_functional": true, "nearest_atoms_Å": {"In": [2.56, 2.56, 2.56, 2.56]}, "guest_off_its_site_Å": 0.0, "largest_move_of_a_host_atom_Å": 0.04, "the_cell's_moment_μB": 0, "highest_filled_orbital": {"eV": -0.2, "percent_on_the_guest": 22}, "lowest_empty_orbital": {"eV": 2.18, "percent_on_the_guest": 0}}}}, "HSE06": {"moments_and_shares": "Hirshfeld's and Voronoi's, in our DFT code", "nearest_atoms_of_the_replaced_atom_Å": {"In": [2.56, 2.56, 2.56, 2.56]}, "by_charge": {"0": {"nearest_atoms_Å": {"In": [2.59, 2.59, 2.65, 2.7]}, "guest_off_its_site_Å": 0.07, "largest_move_of_a_host_atom_Å": 0.14, "the_cell's_moment_μB": 1, "moment_on_the_guest_μB": 0.32, "highest_filled_orbital": {"eV": -0.27, "percent_on_the_guest": 22}, "lowest_empty_orbital": {"eV": 0.4, "percent_on_the_guest": 29}}, "-1": {"no_atom_moved_in_this_functional": true, "nearest_atoms_Å": {"In": [2.56, 2.56, 2.56, 2.56]}, "guest_off_its_site_Å": 0.0, "largest_move_of_a_host_atom_Å": 0.04, "the_cell's_moment_μB": 0, "highest_filled_orbital": {"eV": -0.22, "percent_on_the_guest": 22}, "lowest_empty_orbital": {"eV": 2.59, "percent_on_the_guest": 1}}}}, "DD-RSH-CAM": {"moments_and_shares": "Hirshfeld's and Voronoi's, in our DFT code", "nearest_atoms_of_the_replaced_atom_Å": {"In": [2.56, 2.56, 2.56, 2.56]}, "by_charge": {"0": {"nearest_atoms_Å": {"In": [2.59, 2.6, 2.65, 2.7]}, "guest_off_its_site_Å": 0.07, "largest_move_of_a_host_atom_Å": 0.14, "the_cell's_moment_μB": 1, "moment_on_the_guest_μB": 0.32, "highest_filled_orbital": {"eV": -0.24, "percent_on_the_guest": 23}, "lowest_empty_orbital": {"eV": 0.49, "percent_on_the_guest": 29}}, "-1": {"nearest_atoms_Å": {"In": [2.57, 2.57, 2.58, 2.57]}, "guest_off_its_site_Å": 0.0, "largest_move_of_a_host_atom_Å": 0.04, "the_cell's_moment_μB": 0, "highest_filled_orbital": {"eV": -0.16, "percent_on_the_guest": 24}, "lowest_empty_orbital": {"eV": 2.62, "percent_on_the_guest": 1}}}}}, "structure": {"host": {"relaxed_in": "r²SCAN+rVV10", "relaxed_by": "our DFT code", "cell": {"a": 5.934}, "sites": [["In", "4e", 0.2539, 0.2539, 0.2539], ["As", "1a", 0, 0, 0], ["P", "3c", 0, 0.5, 0.5]], "starting_structure": "an ordered model of a disordered alloy, made by putting other elements into a structure from the Materials Project or the Crystallography Open Database and relaxing it with the learned potential PET-OMat"}, "defect_in_r²SCAN+rVV10": {"supercell_vectors_Å": [[-5.934, -5.934, 5.934], [-5.934, 5.934, 5.934], [-5.934, 0.0, -11.868]], "the_16_nearest_atoms_from_the_guest_by_charge_Å": {"0": [["In", -1.48, 1.47, -1.5], ["In", -1.48, -1.46, 1.53], ["In", 1.67, -1.42, -1.44], ["In", 1.69, 1.43, 1.48], ["As", 0.08, -2.93, -2.92], ["As", 0.08, 2.93, 2.93], ["P", -2.92, -2.97, 0.03], ["P", -2.92, 2.98, -0.02], ["P", -2.94, 0.0, -2.99], ["As", 0.07, -2.98, 2.98], ["P", -2.96, 0.0, 3.01], ["As", 0.04, 2.98, -2.99], ["P", 3.06, 2.97, -0.02], ["P", 3.07, -2.99, 0.0], ["P", 3.08, 0.0, -2.99], ["P", 3.08, -0.03, 3.01]], "-1": [["In", 1.51, -1.46, -1.46], ["In", -1.5, -1.48, 1.45], ["In", 1.5, 1.46, 1.46], ["In", -1.5, 1.46, -1.46], ["P", -2.98, -0.02, 2.96], ["P", 2.98, -0.02, -2.98], ["P", 2.98, 2.99, 0.01], ["P", 2.98, 0.01, 2.99], ["P", -2.98, 0.01, -2.99], ["As", 0.01, 2.99, 2.98], ["P", -2.98, 2.99, -0.02], ["As", 0.02, -2.99, -2.99], ["As", -0.02, 2.99, -2.99], ["P", 2.98, -3.0, -0.02], ["As", -0.02, -3.0, 2.99], ["P", -2.99, -3.0, 0.01]]}}}, "notes": {"on all the methods": ["Charges from +3 to −3 were calculated, in a supercell of 48 atoms whose images lie 10.3 Å apart. There, at one mean-value k-point, away from Γ, VASP relaxed 54 defect structures with PBEsol, and then, with r²SCAN+rVV10, the best at each charge that the defect held. A relaxation stops, often at its first step in the second functional, once it is predicted to gain under 4 meV more in the first or 8 meV in the second (16 after its first step), and that gain is counted. One that runs out of steps may have up to 50 meV left. The size correction (after Kumagai and Oba) uses a static permittivity of 13.2. Of the structures in PBEsol, 28 began from random distortions, at charges of +1, 0 and −1. Where PBEsol left other forms near the best there, the lowest few were relaxed in r²SCAN+rVV10 too. Last, two in PBEsol began from the best structure of a nearby charge. That stage found no clearly lower state that is counted.", "With r²SCAN+rVV10, VASP also ran the states that are stable or nearly so in a larger supercell, of 96 atoms whose images lie 14.5 Å apart, but at a charge of 0, a carrier that was held in the first cell didn't stay localised there by our test, which can be too strict. So they all keep the first cell's energies, of which that state's is less sure than usual.", "Only the nearest neighbours are listed, so longer bonds may be left out.", "Every value leaves out spin–orbit coupling, which in r²SCAN+rVV10 narrows the host's gap by 0.05 eV (6%).", "The host was relaxed with its symmetry kept. On a coarser k-mesh that both codes took, VASP's gap with the supercell's PAW files differs from our DFT code's in HSE06 by −0.004 eV (−0.3%), and in DD-RSH-CAM by −0.033 eV (−2.8%).", "DD-RSH-CAM's share of exact exchange comes from the electronic permittivity in r²SCAN, and wasn't made self-consistent. Fitted to the screening in the random-phase approximation on r²SCAN's bands, its inverse range is 1.20 Å⁻¹.", "The search can still miss a lower structure. In 91 settled defects of a random sample, twelve further random starting structures at each charge that they held lowered the least energy at some Fermi level by over 0.1 eV in 11, in r²SCAN's first supercell. The median of those falls was 0.4 eV (17% of the gap), and the largest 1.9 eV. Counting unstable charges too, 27 of 424 states fell by over 0.1 eV. This record's values include no such further random structures.", "These energies are the first supercell's alone, at one k-point. ", "To scale any error here, 0.1 eV is 8.7% of this crystal's gap in HSE06. The tests and other runs of ours that the methods' notes cite mostly used earlier builds of the programs."], "on r²SCAN+rVV10": ["Aligned by the mean electrostatic potential, HSE06's valence-band top lies 0.21 eV below r²SCAN+rVV10's, and its conduction-band bottom 0.12 eV above r²SCAN+rVV10's, whose gap is 0.81 eV with the supercell's settings. Unless it is said below, a deep level stays put while those edges move, so its depth changes by that edge's shift.", "No positive state was found to be stable in the gap (though the crossing (+1/0) lies only 0.27 eV inside the valence band).", "At a charge of −1, it has 4 In at 2.56 Å, where P had 4 In at 2.56 Å. At a charge of 0, with one unpaired electron and 32% of the atoms' spin on one Ge, it has 4 In at 2.57 to 2.66 Å, where P had 4 In at 2.56 Å.", "These energies put the crystal 4 meV per atom above its competing phases of other formulas, which is within the functional's error, so it is taken as level with them, which narrows the chemical potentials' range or fixes them.", "The following capture's numbers are only for information, and aren't settled, since a carrier didn't stay localised in the larger supercell. At a charge of 0 the defect can capture an electron from the conduction-band bottom, which frees 0.93 eV. The atoms then move, by 2.9 amu^½ Å in mass-weighted distance, and give 0.19 eV to phonons, so the emission peaks at 0.75 eV. Of that relaxation, 0.04 eV is the correction for the cell's size, mostly for the ions' polarisation beyond it. The motion and its forces are only those within the cell. By the forces that set off that motion, the phonons' mean energy is 22 meV, and so the Huang–Rhys factor is 8.6. That makes the band 0.15 eV wide at half its height in the cold, and 0.24 eV at 300 K. The two states' parabolas cross 0.75 eV up, which is the classical barrier to capture without light. Any error in HSE06's gap passes into these energies.", "With the Fermi level at the valence-band top, the formation energy is 2.77 eV at a charge of +3. By these runs that charge is never stable, and in a larger cell the defect may not keep it.", "At a charge of +2 and +1, where it isn't stable, the last carriers may be the band's own, which only so small a cell holds near the defect.", "The chemical potentials rest on energies at 0 K in r²SCAN+rVV10, by our DFT code, of the elements, the host and any competing phases, each relaxed within its symmetry and searched for lower magnetic states in small cells. Those phases were picked from lists of known and predicted crystals by earlier calculations and learned potentials' estimates, so one may have been missed. Unmeasured cells that seem to be only the host with a little of the guest weren't counted."], "on HSE06": ["Our DFT code then relaxed the perfect cell and five of the defect's structures in HSE06, on the same lattice but without dispersion forces. The perfect cell's atoms hardly moved. The valence-band top and the gap of 1.15 eV are HSE06's by our DFT code for the crystal's own cell, whose atoms were relaxed likewise, but on a k-mesh and with its symmetry kept. That hardly changed the gap.", "At each structure's end our DFT code searched for a lower electronic state, with the net spin free. The atoms were held in that search, so it can miss a state that is lower only once they have moved. For the states that count it found none more than 0.03 eV lower.", "As the Fermi level rises through the gap, the defect's charge goes from 0 to −1. (0/−1) lies 0.17 eV above the valence-band top and 0.98 eV below the conduction-band bottom. No positive state was found to be stable in the gap (though the crossing (+1/0) lies only 0.10 eV inside the valence band).", "Counting from the valence-band top, the study from r²SCAN+rVV10's energies, in the same gap, has (0/−1) at 0.21 eV.", "At a charge of −1, it has 4 In at 2.56 Å, where P had 4 In at 2.56 Å. At a charge of 0, with one unpaired electron and 32% of the atoms' spin on one Ge, it has 4 In at 2.59 to 2.70 Å, where P had 4 In at 2.56 Å.", "The defect's own relaxation in HSE06 gained 0.10 eV at +3, 0.09 eV at +2, 0.03 eV at +1, 0.01 eV at 0 and 0.00 eV at −1.", "At a charge of 0 the defect can capture an electron from the conduction-band bottom, which frees 0.98 eV. The atoms then move, by 3.2 amu^½ Å in mass-weighted distance, and give 0.25 eV to phonons, so the emission peaks at 0.73 eV. Of that relaxation, 0.04 eV is the correction for the cell's size, mostly for the ions' polarisation beyond it. The motion and its forces are only those within the cell. By the forces that set off that motion, the phonons' mean energy is 22 meV, and so the Huang–Rhys factor is 11. That makes the band 0.17 eV wide at half its height in the cold, and 0.28 eV at 300 K. The two states' parabolas cross 0.53 eV up, which is the classical barrier to capture without light. Any error in HSE06's gap passes into these energies. Stiff modes rule the phonons' mean energy, so the Huang–Rhys factor is a lower bound. This hybrid's light, as it's calculated here, wasn't checked against measurement. In r²SCAN+rVV10 a carrier at a charge of 0 didn't stay localised in the larger supercell. The hybrid wasn't run there, so the first cell's small size may be what holds its own, and this capture's numbers are less sure. This capture's relaxation rests on one k-point in the first supercell, and has no usable check on more. "], "on DD-RSH-CAM": ["Our DFT code then relaxed the perfect cell and five of the defect's structures in DD-RSH-CAM, on the same lattice but without dispersion forces. The perfect cell's atoms hardly moved. The valence-band top and the gap of 1.18 eV are DD-RSH-CAM's by our DFT code for the crystal's own cell, whose atoms were relaxed likewise, but on a k-mesh and with its symmetry kept. That hardly changed the gap. DD-RSH-CAM's share of exact exchange falls from 100% at short range to 10% at long range, which is the inverse of the crystal's electronic permittivity, and is half way between at 0.4 Å.", "At each structure's end our DFT code searched for a lower electronic state, with the net spin free. The atoms were held in that search, so it can miss a state that is lower only once they have moved. For the states that count it found none more than 0.03 eV lower.", "As the Fermi level rises through the gap, the defect's charge goes from 0 to −1. (0/−1) lies 0.23 eV above the valence-band top and 0.94 eV below the conduction-band bottom. No positive state was found to be stable in the gap (though the crossing (+1/0) lies only 0.03 eV inside the valence band).", "Counting from the valence-band top, the study from r²SCAN+rVV10's energies, in HSE06's gap of 1.1 eV, has (0/−1) at 0.21 eV. That puts (0/−1) 0.93 eV below HSE06's conduction-band bottom.", "At a charge of −1, it has 4 In at 2.57 Å, where P had 4 In at 2.56 Å. At a charge of 0, with one unpaired electron and 32% of the atoms' spin on one Ge, it has 4 In at 2.59 to 2.70 Å, where P had 4 In at 2.56 Å.", "The defect's own relaxation in DD-RSH-CAM gained 0.06 eV at +3, 0.07 eV at +2, 0.03 eV at +1, 0.01 eV at 0 and 0.01 eV at −1.", "At a charge of 0 the defect can capture an electron from the conduction-band bottom, which frees 0.94 eV. The atoms then move, by 3.1 amu^½ Å in mass-weighted distance, and give 0.24 eV to phonons, so the emission peaks at 0.70 eV. Of that relaxation, 0.04 eV is the correction for the cell's size, mostly for the ions' polarisation beyond it. The motion and its forces are only those within the cell. By the forces that set off that motion, the phonons' mean energy is 22 meV, and so the Huang–Rhys factor is 11. That makes the band 0.17 eV wide at half its height in the cold, and 0.27 eV at 300 K. The two states' parabolas cross 0.50 eV up, which is the classical barrier to capture without light. Any error in DD-RSH-CAM's gap passes into these energies. Stiff modes rule the phonons' mean energy, so the Huang–Rhys factor is a lower bound. This hybrid's light, as it's calculated here, wasn't checked against measurement. In r²SCAN+rVV10 a carrier at a charge of 0 didn't stay localised in the larger supercell. The hybrid wasn't run there, so the first cell's small size may be what holds its own, and this capture's numbers are less sure. This capture's relaxation rests on one k-point in the first supercell, and has no usable check on more. "]}, "run_times": ["HSE06 single point, with a search for lower states, in our DFT code, 2 runs (48 atoms): 139 to 170 s each on 8 vCPUs (AMD EPYC, Intel Xeon).", "HSE06 relaxation, with a search for lower states, in our DFT code, 6 runs (48 atoms): 65 to 859 s each on 8 vCPUs (AMD EPYC, Intel Xeon).", "HSE06 band edges of the host in our DFT code (8 atoms): 8 s on 16 vCPUs (AMD EPYC).", "HSE06 relaxation of the host's own cell in our DFT code (8 atoms): 31 s on 8 vCPUs (Intel Xeon).", "HSE06 band edges of the host in our DFT code (8 atoms): 15 s on 8 vCPUs (AMD EPYC).", "DD-RSH-CAM single point, with a search for lower states, in our DFT code, 2 runs (48 atoms): 120 to 132 s each on 8 vCPUs (AMD EPYC, Intel Xeon).", "DD-RSH-CAM relaxation, with a search for lower states, in our DFT code, 6 runs (48 atoms): 64 to 844 s each on 8 vCPUs (AMD EPYC, Intel Xeon).", "DD-RSH-CAM band edges of the host in our DFT code (8 atoms): 11 s on 16 vCPUs (AMD EPYC).", "DD-RSH-CAM relaxation of the host's own cell in our DFT code (8 atoms): 18 s on 8 vCPUs (AMD EPYC).", "DD-RSH-CAM band edges of the host in our DFT code (8 atoms): 14 s on 8 vCPUs (AMD EPYC).", "HSE06 single point of a reference in our DFT code, 2 runs (2 to 4 atoms): 9 to 16 s each on 8 vCPUs (AMD EPYC).", "r²SCAN+rVV10 single point, with a search for lower states, in our DFT code, 3 runs (48 atoms): 34 to 160 s each on 8 vCPUs (AMD EPYC, Intel Xeon).", "r²SCAN+rVV10 single point of a reference in our DFT code, 2 runs (2 to 4 atoms): 6 to 8 s each on 8 vCPUs (Intel Xeon).", "G₀W₀ of the host in our DFT code (8 atoms): 25 s on 16 vCPUs (Intel Xeon).", "G₀W₀ of a doped supercell in our DFT code (48 atoms): 420 s on 16 vCPUs (Intel Xeon)."]}